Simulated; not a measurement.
{"property": "energy of a planar fault", "host": "Si", "host_structure": "diamond-cubic", "fault": "intrinsic stacking fault on (1 1 1)", "condition": "10×10²⁰ free electrons per cm³", "series": ["The intrinsic stacking fault on (1 1 1) in diamond-cubic Si, by free carriers"], "definition": "The energy is the excess over the perfect crystal, for each unit of the fault's area. The carriers have a uniform background of opposite charge in place of dopants, in the neutral crystal's lattice. The smearing weakens their binding, and a deep level can draw only on the carriers of this short cell.", "method": "r²SCAN, with plane waves and PAW, in a periodic cell of 28 atoms with no vacuum, and one fault in its 44 Å. The stacking defines the structure, so none was searched for. The atoms and the cell relaxed along the normal, keeping the threefold symmetry. The plane waves faded out smoothly about a cutoff of 300 eV, with Gaussian smearing of 0.1 eV, and energies are taken to zero width. It was relaxed on 13×13×1 k-points, and its energy is on 26×26×2. The DFT code's search for lower electronic states ran on each final structure, and included magnetic ones. HSE06, PBEsol and LDA repeated it as single points on r²SCAN's structures, at 300, 300 and 300 eV. The structures were scaled by 0.998 for PBEsol and 0.992 for LDA, which brings the pure host to that functional's own volume. HSE06 took the coarser mesh, and its energies add r²SCAN's change from that to the finer one. There is no spin–orbit coupling, and no vibration or temperature. Neighbours are listed out to 2.88 Å, or to 1.22 times the nearest one's distance if that is more.", "known_errors": "Against measured intrinsic, I2 and single Shockley faults in 20 semiconductors, the median error was 10% (6 mJ/m²) in r²SCAN, 11% in HSE06, 18% in PBEsol and 29% in LDA. r²SCAN missed by a factor of 1.7 to 4.6 in ZnO, where it was low, and in GaN, InN, BeO, ZnS and ZnSe, where it was high. Other stackings' energies weren't checked. Cells half as long again moved 14 faults' energies by 1.2 mJ/m² (0.5%) on average, and at most by 9 (2.5%). The effect of strain or of carriers hasn't been checked against measurements.", "fault_energy_mJ_per_m2": {"r2SCAN": 65.0, "HSE06": 62.1, "PBEsol": 44.6, "LDA": 46.7}, "agreement": "The methods agree on the sign. They span 20.4, or 37% of their mean size.", "at_the_fault_r2SCAN": {"energy_for_each_cell_of_the_plane_meV": 52.1, "area_of_that_cell_ang2": 12.84, "on_the_coarser_mesh_mJ_per_m2": 66.6, "expansion_along_the_normal_ang": 0.007, "layers_by_cubic_or_hexagonal_stacking": "cccccchhcccccc", "nearest_inequivalent_atoms": [{"element": "Si", "height_ang": -3.55, "stacking": "cubic", "neighbours_ang": "4 Si at 2.357", "bader_charge_e": -0.02}, {"element": "Si", "height_ang": -2.77, "stacking": "hexagonal", "neighbours_ang": "3 Si at 2.357, 1 Si at 2.372", "bader_charge_e": -0.02}, {"element": "Si", "height_ang": -0.39, "stacking": "hexagonal", "neighbours_ang": "3 Si at 2.358, 1 Si at 2.372", "bader_charge_e": -0.02}]}, "perfect_crystal_r2SCAN": {"space_group": "Fd-3m (227)", "unstrained_cell_to_which_the_indices_refer": {"a_ang": 5.444, "b_ang": 5.444, "c_ang": 5.444, "alpha": 90.0, "beta": 90.0, "gamma": 90.0}, "bulk_modulus_at_fixed_shape_and_sites_GPa": 97, "unstrained_gap_eV": 0.77, "atoms": [{"element": "Si", "neighbours_ang": "4 Si at 2.358", "bader_charge_e": -0.02}]}, "structure_r2SCAN": {"space_group": "P-3m1 (164)", "cell_ang": [[3.85, 0.0, 0.0], [1.925, 3.334, 0.0], [0.0, 0.0, 44.015]], "atoms_ang": ["Si 0.000 0.000 -0.004", "Si 0.000 0.000 2.354", "Si 3.850 2.223 3.139", "Si 3.850 2.223 5.496", "Si 1.925 1.111 6.281", "Si 1.925 1.111 8.639", "Si 0.000 0.000 9.423", "Si 0.000 0.000 11.781", "Si 3.850 2.223 12.564", "Si 3.850 2.223 14.921", "Si 1.925 1.111 15.703", "Si 1.925 1.111 18.059", "Si 0.000 0.000 18.844", "Si 0.000 0.000 21.217", "Si 1.925 1.111 22.005", "Si 1.925 1.111 24.378", "Si 0.000 0.000 25.163", "Si 0.000 0.000 27.519", "Si 3.850 2.223 28.301", "Si 3.850 2.223 30.658", "Si 1.925 1.111 31.441", "Si 1.925 1.111 33.799", "Si 0.000 0.000 34.583", "Si 0.000 0.000 36.941", "Si 3.850 2.223 37.725", "Si 3.850 2.223 40.083", "Si 1.925 1.111 40.868", "Si 1.925 1.111 43.226"]}, "run_times": ["r²SCAN relaxation of the perfect crystal, in the DFT code (2 atoms): 6 s on 8 vCPUs (AMD EPYC).", "r²SCAN relaxation of a fault, with single points of it and of the perfect crystal, in the DFT code (28 atoms): 80 s on 16 vCPUs (AMD EPYC).", "HSE06 single points on r²SCAN's structures, in the DFT code (28 atoms): 14 s on one H200.", "PBEsol search for the perfect crystal's volume, in the DFT code (2 atoms): 4 s on 8 vCPUs (AMD EPYC).", "PBEsol single points on r²SCAN's structures, in the DFT code (28 atoms): 58 s on 16 vCPUs (AMD EPYC).", "LDA search for the perfect crystal's volume, in the DFT code (2 atoms): 4 s on 8 vCPUs (AMD EPYC).", "LDA single points on r²SCAN's structures, in the DFT code (28 atoms): 45 s on 16 vCPUs (AMD EPYC)."]}